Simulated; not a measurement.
{"film": "amorphous InGaZnO₄ of low density (5.53 g/cm³)", "defect": "one added H", "method": "Plane-wave PAW DFT in VASP 6.6.1, with the potentials In_d, Ga_d_GW, Zn, O and H, at 450 eV, in a periodic amorphous cell of about 72 metal atoms, made self-consistent at the one k-point (¼, ¼, ¼). Each run begins with a rough one in PBEsol, which in a charged cell gives a BRMIX warning, as it starts from neutral atoms. Every run is a single point at a structure that r²SCAN relaxed in our DFT code, in a cell that a learned potential had quenched. A defect's structure is a minimum from a search about one site. It needn't be the lowest there, nor its charge the stable one. The cell has one defect for about 100 O, and a uniform background cancels any charge. Its O are matched to the perfect film's by the least movement, which also names any vacant site, and a distance from the defect is from the nearest of that site and its H. r²SCAN and LAK are meta-GGAs, and HSE06 is a screened hybrid. A quadrupole coupling, as NMR sees it, is C_Q = eQV_zz/h, where V_zz is the largest principal value in size of the electric field gradient at the nucleus, with the atoms at rest and no spin. η is that tensor's asymmetry, from 0 to 1, and near 1 the sign of C_Q means little. Q is 2.85783 for ²H, −25.58 for ¹⁷O, 772 for ¹¹⁵In, 107 for ⁷¹Ga and 122 for ⁶⁷Zn, in mb (Pyykkö, Mol. Phys. 116, 1328, 2018), the last good to 8%. The cores are frozen, so their polarisation is left out. The atoms described are any H, any hydroxyl's O, the nearest metal to any H on metal and, where electrons are trapped, the nearby metal or pair of metals whose spheres gain most s electrons in r²SCAN. Beside an H, those must also match the metals that hold the electrons in our DFT code. If that leaves no O or no metal, the most changed one is added, which is that within 4 Å whose 1s level the defect moves most, up or down. In, Ga and Zn count as bonded to O within 2.65, 2.35 and 2.5 Å, and to H within 2.45, 2.2 and 2.25, and H to O within 1.3.", "film's_making": "The film is modelled by 8 cubic, periodic and stoichiometric cells of 168 atoms, with no surface and no hydrogen of their own. A learned potential cooled each from a melt, at 10 K/ps from 1,900 to 700 K, in a swollen box that it then released, which left it less dense, with wider voids. r²SCAN relaxed the cells to zero pressure, though a cube keeps a shear stress of about 1 GPa, and aged them: it put a vacancy (neutral, and +2) or a proton at each O, or a hydride beside each metal atom, relaxed, undid that and relaxed again, and kept any form that was over 0.04 eV lower with no O–O or metal–metal bond. A wider search can still find lower ones. A sputtered or ALD film isn't made so, and its structure may differ.", "known_errors": "Against PySCF's r²SCAN with all electrons in 11 small molecules, the gradients at In, Ga and Zn were on average 10 to 12% too small with the usual potentials, and 2 to 4% with semicore ones, which free the next s and p shells. With either they were about 4% too small at O, and 3% too large at H. In four cells of amorphous InGaZnO₄, semicore potentials raised In's by 10%, Ga's by 9% and Zn's by 4%. No value here is corrected for that. In five defects' cells with the usual potentials, a cutoff of 600 eV or four k-points moved an element's in r²SCAN by under 1% on average. No larger cell was tried, and no second code has repeated a film.", "lab_check": "Against seven measured couplings of Zn, Ga and O in crystalline oxides and hydroxides, r²SCAN's median miss was 20%, which misses our bar of 15%, LAK's 20% and HSE06's 18%. r²SCAN's were 20 to 26% too small at three Ga, 43% at the one Zn, and up to 17% too large at three O. With semicore potentials, which we tried afterwards, its median miss was 18%. We found none at In or H, or in a film.", "series": "Quadrupole couplings: added H atoms in amorphous InGaZnO₄ of low density (5.53 g/cm³)", "cell": {"name": "cell 7, site 152", "atoms_with_no_defect": "In24 Ga24 Zn24 O96", "side_Å": 13.14, "film's_density_g/cm³": 5.53}, "charge": "−1", "hydrogen_is": "H on metal", "atoms_within_4_Å_of_the_defect_or_described_below,_by_their_numbers_in_this_cell,_xyz_in_Å": "H 168: 0.00 0.00 0.00; Zn 66: 0.54 0.08 1.53; Zn 55: -1.43 -0.88 -0.29; O 152: 0.14 -2.39 -0.63; O 158: 0.26 1.99 1.76; O 98: -2.42 0.38 -1.44; O 119: -2.37 1.32 1.38; O 104: 0.24 -1.74 2.51; In 12: 2.15 -1.98 -1.26; O 91: -2.81 -1.36 1.08; O 144: 2.21 -0.01 2.49; In 0: -2.49 2.21 -0.56; Zn 50: 0.71 -3.15 1.10; O 113: 0.21 1.61 -3.08; O 107: 2.06 -0.62 -2.80; O 86: -0.89 -1.24 -3.24; O 145: 3.54 -0.26 -0.48; Ga 41: -1.28 2.04 2.71; Ga 42: 0.51 -0.04 -3.63; O 80: -2.40 -2.51 -1.25; Ga 40: -0.64 -2.90 -2.31; O 142: 2.60 -2.77 0.73; Zn 56: 1.35 3.39 1.34", "about_this_form": ["This form came from a search for H on metal, which usually isn't the lowest at this charge: in r²SCAN a hydroxyl beside a metal–metal bond is often lower."], "nuclei": [{"nucleus": "²H of atom 168", "is": "an H on metal", "neighbours_(and_how_many_O_each_metal_has)": "Zn at 1.62 Å (3 O), Zn at 1.70 Å (4 O); nearest O at 2.48 and 2.66 Å", "C_Q_MHz": {"r²SCAN": 0.061, "LAK": 0.063, "HSE06": 0.063}, "η": {"r²SCAN": 0.47, "LAK": 0.46, "HSE06": 0.49}}, {"nucleus": "¹⁷O of atom 91", "is": "the most changed O within 4 Å", "neighbours_(and_how_many_O_each_metal_has)": "Ga at 1.94 Å (5 O), Zn at 2.01 Å (4 O), In at 2.12 Å (5 O), In at 2.20 Å (5 O)", "from_the_defect_Å": 3.3, "in_the_perfect_film": "Ga at 1.90 Å (5 O), Zn at 2.07 Å (5 O), In at 2.07 Å (5 O), In at 2.25 Å (5 O)", "moved_from_there_Å": 0.47, "in_the_perfect_film_in_r²SCAN": {"C_Q_MHz": -2.75, "η": 0.37}, "C_Q_MHz": {"r²SCAN": -2.16, "LAK": -2.17, "HSE06": -2.17}, "η": {"r²SCAN": 0.6, "LAK": 0.54, "HSE06": 0.65}}, {"nucleus": "⁶⁷Zn of atom 66", "is": "the nearest metal to an H on metal", "neighbours": "O at 1.94, 1.94 and 2.09 Å; H at 1.62 Å; nearest metal Zn at 2.85 Å", "from_the_defect_Å": 1.62, "in_the_perfect_film": "O at 1.91, 1.92, 1.96 and 2.05 Å; nearest metal Ga at 2.63 Å", "moved_from_there_Å": 0.88, "in_the_perfect_film_in_r²SCAN": {"C_Q_MHz": 21.9, "η": 0.28}, "C_Q_MHz": {"r²SCAN": 38.1, "LAK": 38.6, "HSE06": 38.8}, "η": {"r²SCAN": 0.29, "LAK": 0.3, "HSE06": 0.32}}], "other_atoms_within_4_Å": {"columns": "the atom (and its neighbours), its distance from the defect in Å, C_Q in MHz in the perfect film in r²SCAN, the same here in r²SCAN, LAK and HSE06, and η here in r²SCAN", "rows": ["Zn 55 (4 O and 1 H, was 5 O) 1.70 14.9 13.8 14.2 14.5 0.60", "O 152 (InGaZn2) 2.47 -1.65 2.89 2.68 3.08 0.58", "O 158 (GaZn2) 2.66 4.61 6.19 5.85 6.34 0.31", "O 98 (InGaZn) 2.84 5.69 5.01 4.55 5.24 0.86", "O 119 (In2Ga) 3.04 4.62 5.25 4.94 5.44 0.59", "O 104 (InGaZn2, was InZn3) 3.07 -1.98 -2.92 -2.80 -3.11 0.42", "In 12 (6 O) 3.18 245 267 265 282 0.39", "O 144 (InGaZn2) 3.33 1.83 1.35 1.36 1.34 0.27", "In 0 (5 O) 3.38 261 295 292 312 0.82", "Zn 50 (4 O) 3.41 22.7 -16.9 -17.2 -17.6 0.09", "O 113 (Ga2) 3.48 5.01 4.89 4.54 5.07 0.86", "O 107 (In2GaZn) 3.53 4.50 5.23 4.90 5.43 0.32", "O 86 (Ga3) 3.58 5.46 5.62 5.23 5.82 0.12", "O 145 (In3Ga, was In3) 3.59 4.48 -3.41 -3.21 -3.60 0.78", "Ga 41 (4 O) 3.62 17.8 20.3 20.3 21.3 0.41", "Ga 42 (4 O) 3.67 -24.4 -23.1 -22.9 -24.2 0.53", "O 80 (Ga3Zn) 3.69 4.28 3.88 3.62 4.04 0.75", "Ga 40 (5 O) 3.76 -18.8 -16.3 -16.4 -17.0 0.40", "O 142 (In2Zn2) 3.87 1.27 0.94 0.91 -0.97 0.98", "Zn 56 (4 O) 3.89 -26.0 -27.0 -27.2 -28.4 0.79"]}, "run_times": ["r²SCAN ground state, with core levels and field gradients, in VASP, 2 runs (168 to 169 atoms): 605 to 681 s each on 16 vCPUs (Intel Xeon).", "LAK ground state, with core levels and field gradients, in VASP (169 atoms): 716 s on 16 vCPUs (Intel Xeon).", "HSE06 ground state, with core levels and field gradients, in VASP (169 atoms): 2,774 s on 16 vCPUs (Intel Xeon)."]}